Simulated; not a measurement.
{"formula": "SrGeO3", "space_group": "Pm-3m", "property": "relaxed structure and ground state", "method": {"name": "revPBE+D3", "program": "dft", "in_general": "The crystal is relaxed with density functional theory in a plane-wave PAW code, using revPBE+D3, with spin. That is revPBE, a GGA functional, with the D3(BJ) correction for dispersion forces. DFT starts from a learned potential's guess (PET-MAD or PET-OMat) where that lies near the starting structure, and from the starting structure too where the guess goes far. A few collinear magnetic orders are tried wherever a moment survives, and the relaxation keeps the starting symmetry unless such an order lowers it. All this is at 0 K, for perfectly ordered crystals, without zero-point energy, spin–orbit coupling or a Hubbard U."}, "structure": {"cell": {"a": 3.828}, "sites": [["Sr", "1a", 0, 0, 0], ["Ge", "1b", 0.5, 0.5, 0.5], ["O", "3c", 0, 0.5, 0.5]], "relaxed_in": "revPBE+D3", "starting_structure": "a measured one from the Crystallography Open Database", "before_relaxation": {"space_group": "Pm-3m", "cell": {"a": 3.797}, "sites": [["Sr", "1a", 0, 0, 0], ["Ge", "1b", 0.5, 0.5, 0.5], ["O", "3c", 0, 0.5, 0.5]]}}, "values": {"volume_Å3_per_atom": 11.22, "density_g_per_cm3": 6.16, "formation_energy_eV_per_atom": -2.241, "band_gap_eV": 0.12, "least_direct_gap_eV": 0.87, "magnetic_order": "none"}, "measured": ["Measured at 298 K: a = 3.797 Å (Nakatsuka et al., Journal of Mineralogical and Petrological Sciences 113, 280, 2018; COD 1551299). That crystal was made under high pressure. The relaxed volume is 2.5% larger."], "notes_on_the_results": {"notes": ["Relaxed SrGeO₃: space group Pm-3m, 5 atoms in the primitive cell, 11.22 Å³ per atom, 6.16 g/cm³", "Neighbours: Sr has 12 O at 2.71 Å [SrO₁₂ cuboctahedron]. Ge has 6 O at 1.91 Å [GeO₆ octahedron]. O has 2 Ge at 1.91 Å (180° apart) and 4 Sr at 2.71 Å. The shortest Sr–Ge distance is 3.32 Å, Sr–Sr 3.83 Å and Ge–Ge 3.83 Å.", "Formation energy: −2.241 eV per atom, from fcc Sr (space group Fm-3m), Ge (space group Fd-3m) and O₂ molecules.", "Magnetism: no moments survive from a start with parallel spins.", "Band gap (revPBE+D3): 0.12 eV, indirect, from R to Γ. The least direct gap is 0.87 eV, at Γ."]}, "run_times": {"this_calculation": ["The learned potential PET-MAD, first guess at the structure, which DFT may not use (5 atoms): 11 s on 4 vCPUs (Intel Xeon).", "revPBE+D3 single point, 4 runs (5 atoms): from 4 s (686 k-points) to 5 s (256 k-points, spin-polarised) on 4 vCPUs (AMD EPYC), summing to 17 s.", "revPBE+D3 relaxation (5 atoms, 500 k-points, 5 steps): 7 s on 4 vCPUs (AMD EPYC).", "revPBE+D3 single point with band energies, 2 runs (5 atoms, 500 k-points): 4 s (bands at 4 k-points) and 6 s (bands at 85 k-points) on 4 vCPUs (AMD EPYC).", "s-dftd3, D3 dispersion energies at several volumes (5 atoms): 1 s on 4 vCPUs (Intel Xeon).", "Together these used 3.1 vCPU-minutes."]}}